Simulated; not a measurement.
{"film": "amorphous Ga–Zn oxide (Ga:Zn = 2:1)", "defect": "one added O", "series": "Added O atoms in amorphous Ga–Zn oxide (Ga:Zn = 2:1), from site to site", "method": "Plane-wave PAW DFT in our DFT code, at the one k-point (¼, ¼, ¼) and at the film's own fixed lattice. r²SCAN found the structures, with the middle of a smooth cutoff at 330 eV in the searches and then at 540 eV. HSE06, DD-PBE0 and HISS are single points at those structures, at 510 eV. DD-PBE0 has 1/ε∞ = 0.313 of exact exchange, by the film's calculated ε∞, and HISS is a double range-separated hybrid. An even number of electrons was relaxed without spin, and then tested for a lower magnetic state in r²SCAN, but in the hybrids only at a peroxide's saddles with a narrow gap. \"HSE06, relaxed\" is no single point, but has each structure converged again in HSE06. At each charge DFT relaxed starting structures about the site. Where a first round of those gave a form of the wanted sort, with an even number of electrons, a learned potential proposed more. The lowest form of that sort was taken, which needn't be the lowest in the cell. Where hops were searched, it then settled, step by step, into any lower minimum that it reaches with its charge kept, either over less than 0.2 eV or, if that minimum is no hop away, by a way no higher than its lowest hop. The film wasn't annealed about it. At −2 the added O is an oxide ion like the rest, and is taken to be the one that is left over when all O are matched to the perfect film's sites by the least movement. At 0 two O are bonded, as a peroxide. The first starts lay within about 3.5 Å of the chosen O, and were followed wherever they relaxed to. The charge −1, which has one hole within 4.2 Å of the added O, was searched from their forms. A single hole counts as trapped if two atoms have at least 0.45 of its spin in r²SCAN, by Hirshfeld's moments. r²SCAN tends to spread a hole, and to distort the film too little about it. It may find none where a hybrid would, and the hybrids' single points may bind one too weakly. That, or a missed form, would make the correlation energy U too low. So a hole was also relaxed in HSE06 directly, with the metals pushed back from one O near the defect, and the spin set there. It began from r²SCAN's lowest minimum, or from the form with no hole, and r²SCAN's starts may include its result. In \"HSE06, relaxed\", levels and comparisons between sites take the lower of the two forms, unless that hole went over 4.2 Å away. Where it's over 0.1 eV the lower, those comparisons leave out the other methods' values that involve this charge, as a film's means always do. They leave out those values in every method where HSE06's hole didn't stay at the defect, and r²SCAN's lies over 0.2 eV above one that spread or went elsewhere. A formation energy has the Fermi level at the same method's conduction edge, counts O from ½O₂ at rest, and has Kumagai and Oba's correction for a charge's images. A level (q/q′) is the Fermi level at which those charges' lowest forms tie. Unless they say otherwise, levels are counted from the same method's conduction edge in the perfect cell, with its atoms at rest, so a positive one is in the band. The valence edge is that cell's highest filled level, and a level under it means that the holes would rather be in the band. Two charges' forms may lie at different places, and what is calculated from both then includes the energy of that move. The edges are from a 2×2×2 mesh through Γ. Electrons that spread over more than a quarter of the atoms are the band's, and give no value. Atoms' charges and spins, lengths and harmonic wavenumbers are r²SCAN's, the last with all but the defect's own atoms held. A free energy adds the ideal gases, those atoms' modes and an O₂'s spin states, less the chosen O's three modes for each O of the film that those atoms include or replace, and no other change in the film's vibrations or edges. To see whether the glass itself had relaxed, each of r²SCAN's forms was undone and relaxed, which can miss a gain. A form one hop away wasn't, and may include one. It's the end of a hop that was recorded, and others may end lower. In, Ga and Zn count as bonded to O, F or N within 2.65, 2.35 and 2.5 Å, and to Cl within 0.35 more. Two anions are bonded within 2.1 Å, or 2.3 with Cl. A metal's count of O leaves out an added O₂. Its bond to O is broken or made if it passes that length by 0.15 Å on both sides. Coordinates are in Å from the middle of the defect's anions, or from the O that has most of a lone hole, as are a form's distances to the chosen site and to other forms. The film's change leaves out any atom that is added or taken out, with its bonds.", "film's_making": "The film is modelled by 8 cubic, periodic and stoichiometric cells of 168 atoms, with no surface and no hydrogen of their own. A learned potential cooled each from a melt, at 10 K/ps from 1,900 to 700 K, at no pressure. r²SCAN relaxed the cells to zero pressure, though a cube keeps a shear stress of about 1 GPa, and aged them: it put a vacancy (neutral, and +2) or a proton at each O, or a hydride beside each metal atom, relaxed, undid that and relaxed again, and kept any form that was over 0.04 eV lower with no O–O or metal–metal bond. A wider search can still find lower ones. A sputtered or ALD film isn't made so, and its structure may differ.", "known_errors": "At 30 sites of ten such defects in three compositions, r²SCAN's search was repeated with up to twice the starts and other random shakes. Of their 55 forms, 51 kept their energy within 0.05 eV. The other four differed by 0.3 to 0.5 eV (20 to 35% of r²SCAN's mean gap), two each way, so a search can miss a lower form. In cells four times as large, relaxed again in r²SCAN at the lower cutoff and with no new search, 55 formation energies moved by 0.13 eV, and 39 levels by 0.12 (root mean squares; both about 9% of that gap). Those of charged added O, of two holes and of two trapped electrons moved by up to 0.5. At the same structures, 16 r²SCAN levels differed in VASP by 0.04 eV, and 47 formation energies by 0.08 (root mean squares; 3 and 6% of that gap). From each method's conduction edge, 27 two-electron levels of added O, and of N, F or Cl in an O's place, lay on average 0.60 eV higher in r²SCAN than in the RPA with G₀W₀'s edge, and 0.42 higher in HSE06 (20 and 14% of G₀W₀'s gap). DD-PBE0's and HISS's differed from the RPA's by 2 and 4% of it (root mean squares).", "lab_check": "No energy or level of this defect in an amorphous film was compared with a measurement, so those and their trends with composition are unchecked. We found no sound measured energy of a peroxide of In, Ga or Zn. In crystals, the enthalpies of making Li₂O₂, SrO₂ and BaO₂ from their metals' oxides and O₂ were compared with measured ones, at 298 K and with r²SCAN's harmonic modes. HSE06's were too high by 0.29 eV for each added O (a root mean square; 49% of their size), which misses our bar of 0.2 eV, DD-PBE0's by 49%, HISS's by 41% and r²SCAN's by 27%. HSE06's changes between metals were off by 17% of the measured changes, within our bar of 50%. HSE06's gap of amorphous InGaZnO₄ is 21% under measured ones, and DD-PBE0's and HISS's are 8 to 9% over.", "cell": {"atoms": "Ga48 Zn24 O96", "side_Å": 12.79, "film's_density_g/cm³": 5.08}, "site": "cell 5, site 118, an O that was chosen at random, apart from its cell's others", "cell's_gap_eV": {"r²SCAN": 2.04, "HSE06": 3.27, "DD-PBE0": 4.62, "HISS": 4.23, "HSE06, relaxed": 3.29}, "calculated_static_permittivity_in_the_correction": 10.4, "charges": [{"charge": "0", "starting_structures": "51", "it_is": "a peroxide ion", "bonds": ["O–O at 1.488 Å"], "its_anions": [{"atom": "O", "its_metals_(and_how_many_O_each_has)": "Zn at 1.94 Å (4 O), Ga at 2.20 Å (5 O)", "Bader_charge_e": -0.69}, {"atom": "O", "its_metals_(and_how_many_O_each_has)": "Ga at 1.90 Å (4 O), Zn at 2.00 Å (5 O)", "Bader_charge_e": -0.73}], "from_the_chosen_site_Å": 3.02, "film's_change": {"furthest_move": "O by 0.79 Å", "move_over_0.5_Å": "1 O", "bonds_broken": "1 Zn–O"}, "atoms_within_3.5_Å_xyz": "O 0.66 -0.34 0.04; O -0.66 0.34 -0.04; Ga -1.59 -0.75 -1.30; Zn -0.91 0.80 1.89; Zn 0.48 -1.92 1.15; Ga 1.26 -0.01 -2.06; O -0.17 -1.14 -2.35; O 1.27 1.78 -1.53; O 0.78 2.16 1.68; O -1.42 -1.22 2.18; Ga 1.87 2.20 0.15; O -2.27 -2.15 -0.37; O 2.82 -0.85 -1.67; O -2.79 0.51 -1.87; Zn -0.24 2.69 -2.21; O 2.21 -1.71 2.10", "its_own_atoms'_wavenumbers_cm⁻¹": [880, 565, 461, 328, 305, 238], "highest_filled_Kohn–Sham_level,_where_it's_over_the_valence_edge_and_lies_at_the_defect,_from_the_conduction_edge_eV": {"HSE06, relaxed": -3.13}, "formation_energy_eV": {"r²SCAN": 0.87, "HSE06": 1.08, "DD-PBE0": 1.07, "HISS": 1.03, "HSE06, relaxed": 1.07}, "to_add_for_a_free_energy_eV": {"against": "0.2 bar of O₂"}}, {"charge": "−1", "starting_structures": "16", "its_anions": [{"atom": "O", "its_metals_(and_how_many_O_each_has)": "Ga at 1.84 Å (4 O), Ga at 1.91 Å (5 O), Zn at 1.95 Å (4 O)", "Bader_charge_e": -1.28, "spin": 0.09}], "atoms_with_at_least_0.1_of_the_hole's_spin": [{"atom": "O", "its_metals_(and_how_many_O_each_has)": "Ga at 1.85 Å (4 O), Ga at 1.89 Å (5 O), Zn at 1.99 Å (4 O)", "Bader_charge_e": -1.06, "spin": 0.41, "is_the_defect's_own_atom": false}, {"atom": "O", "its_metals_(and_how_many_O_each_has)": "Ga at 1.85 Å (4 O), Zn at 1.94 Å (4 O), Ga at 2.19 Å (5 O)", "Bader_charge_e": -1.11, "spin": 0.33, "from_the_first_Å": 2.38, "is_the_defect's_own_atom": false}], "from_the_chosen_site_Å": 6.39, "film's_change": {"furthest_move": "O by 1.41 Å", "move_over_0.5_Å": "9 O, 2 Ga and 4 Zn", "bonds_broken": "3 Ga–O and 10 Zn–O", "bonds_made": "5 Ga–O and 8 Zn–O"}, "atoms_within_3.5_Å_xyz": "O 0.00 0.00 0.00; Ga -1.50 -0.65 0.85; Ga 0.87 -1.12 -1.27; Zn 0.61 1.48 1.12; O 2.36 -0.85 -0.15; Zn 0.14 1.36 -2.33; O -0.50 -0.73 -2.56; O -0.89 2.65 0.84; O -2.81 -0.74 -0.45; O -1.08 -2.25 1.60; O -1.74 1.67 -1.74; Ga -2.18 -0.10 -2.03; O 0.41 -2.87 -0.92; O -2.04 0.36 2.30; O 0.85 0.68 2.99; O 2.45 2.00 0.70; O 1.94 1.80 -1.92; Ga 3.37 0.69 -0.25", "formation_energy_eV": {"r²SCAN": -0.42, "HSE06": -0.16, "DD-PBE0": -0.64, "HISS": -0.46, "HSE06, relaxed": -0.23}, "of_which_the_images'_correction_in_r²SCAN_eV": 0.13, "the_hole_as_it_relaxed_in_HSE06_directly,_with_that_method's_lengths_and_spins": {"its_anions": [{"atom": "O", "its_metals_(and_how_many_O_each_has)": "Ga at 1.91 Å (4 O), Ga at 2.09 Å (5 O), Ga at 2.19 Å (5 O)", "spin": 0.64}], "atoms_with_at_least_0.1_of_the_hole's_spin": [{"atom": "O", "its_metals_(and_how_many_O_each_has)": "Ga at 1.91 Å (4 O), Ga at 2.09 Å (5 O), Ga at 2.19 Å (5 O)", "spin": 0.64, "is_the_defect's_own_atom": true}, {"atom": "O", "its_metals_(and_how_many_O_each_has)": "Ga at 1.83 Å (5 O), Ga at 1.93 Å (5 O), Zn at 2.13 Å (4 O)", "spin": 0.31, "from_the_first_Å": 2.22, "is_the_defect's_own_atom": false}], "from_the_chosen_site_Å": 4.35, "from_the_other_charges'_forms_Å": {"0": 7.1, "−2": 0.5}, "film's_change": {"furthest_move": "O by 1.48 Å", "move_over_0.5_Å": "10 O, 4 Zn and 2 Ga", "bonds_broken": "5 Ga–O and 10 Zn–O", "bonds_made": "4 Ga–O and 9 Zn–O"}, "formation_energy_eV": {"HSE06, relaxed": 0.12}, "notes": ["This is from a second start. From the first, which isn't counted, the hole went to an O 4.7 Å away, where it lies 0.35 eV lower."]}}, {"charge": "−2", "starting_structures": "39", "it_is": "an oxide ion", "its_anions": [{"atom": "O", "its_metals_(and_how_many_O_each_has)": "Ga at 1.87 Å (4 O), Ga at 1.95 Å (5 O), Ga at 2.06 Å (5 O), Zn at 2.19 Å (4 O)", "Bader_charge_e": -1.34}], "from_the_chosen_site_Å": 4.21, "film's_change": {"furthest_move": "O by 1.41 Å", "move_over_0.5_Å": "9 O, 4 Zn and 2 Ga", "bonds_broken": "5 Ga–O and 10 Zn–O", "bonds_made": "5 Ga–O and 9 Zn–O"}, "atoms_within_3.5_Å_xyz": "O 0.00 0.00 0.00; Ga -1.67 0.65 0.54; Ga 1.36 -0.34 1.36; Ga 1.26 -0.71 -1.46; Zn 0.65 2.08 0.22; O 2.47 0.05 -0.32; O 0.32 0.79 2.50; O 0.11 -0.07 -2.78; O -2.60 0.32 -1.03; O 0.91 -2.12 1.65; O -1.27 2.45 0.75; O -0.01 2.51 -1.54; O 1.19 -2.59 -1.23; Ga -1.65 0.40 -2.65; O -2.39 0.02 2.09", "its_own_atoms'_wavenumbers_cm⁻¹": [639, 476, 312], "formation_energy_eV": {"r²SCAN": -1.98, "HSE06": -2.29, "DD-PBE0": -3.44, "HISS": -3.25, "HSE06, relaxed": -2.35}, "of_which_the_images'_correction_in_r²SCAN_eV": 0.47, "to_add_for_a_free_energy_eV": {"against": "0.2 bar of O₂"}}], "between_the_charges'_forms_in_r²SCAN_Å": {"0 and −1": 5.7, "0 and −2": 6.9, "−1 and −2": 2.7}, "levels_from_the_conduction_edge_eV": {"(0/−2)": {"r²SCAN": -1.43, "HSE06": -1.69, "DD-PBE0": -2.26, "HISS": -2.14, "HSE06, relaxed": -1.71}, "(0/−1)": {"r²SCAN": -1.29, "HSE06": -1.24, "DD-PBE0": -1.71, "HISS": -1.49, "HSE06, relaxed": -1.3}, "(−1/−2)": {"r²SCAN": -1.56, "HSE06": -2.14, "DD-PBE0": -2.8, "HISS": -2.79, "HSE06, relaxed": -2.11}}, "those_levels_over_the_valence_edge_eV": {"(0/−2)": {"r²SCAN": 0.61, "HSE06": 1.58, "DD-PBE0": 2.36, "HISS": 2.09, "HSE06, relaxed": 1.59}, "(0/−1)": {"r²SCAN": 0.75, "HSE06": 2.03, "DD-PBE0": 2.91, "HISS": 2.74, "HSE06, relaxed": 1.99}, "(−1/−2)": {"r²SCAN": 0.48, "HSE06": 1.13, "DD-PBE0": 1.82, "HISS": 1.44, "HSE06, relaxed": 1.18}}, "correlation_energy_U,_the_second_electron's_level_less_the_first's_eV": {"r²SCAN": -0.26, "HSE06": -0.9, "DD-PBE0": -1.09, "HISS": -1.3, "HSE06, relaxed": -0.81}, "stablest_of_these_charges_at_the_conduction_edge,_before_any_hop": {"r²SCAN": "−2", "HSE06": "−2", "DD-PBE0": "−2", "HISS": "−2", "HSE06, relaxed": "−2"}, "those_methods_agree_on_it": true, "notes": ["At charge −2, this is the form into which it settled while its hops were searched, 0.73 eV under the first search's lowest in r²SCAN.", "At charge −1, the film doesn't go back once the defect is undone, but in r²SCAN stays 0.13 eV over where it began.", "At charge −2, the film doesn't go back once the defect is undone, but in r²SCAN stays 0.13 eV over where it began."], "note_on_the_runs": "A run of rough relaxations has up to four, with the time of all and the steps of the longest.", "run_times": ["rough r²SCAN relaxations of a search, in our DFT code, 53 runs (168 to 169 atoms): 62 to 2,437 s each on 4 vCPUs (AMD EPYC, AMD EPYC 9755, Intel Xeon).", "relaxations with a learned potential, and not DFT, 2 runs (169 atoms): 6 to 10 s each on one shared H100.", "r²SCAN relaxation and single point, in our DFT code, 9 runs (168 to 169 atoms): 170 to 360 s each on 8 vCPUs (AMD EPYC, AMD EPYC 9755, Intel Xeon).", "single points in HSE06, DD-PBE0, HISS, with the search for lower states, in our DFT code, 6 runs (168 to 169 atoms): 40 to 115 s each on one H100.", "HSE06 relaxation and single point, in our DFT code, 9 runs (168 to 169 atoms): 20 to 62 s each on one H100.", "r²SCAN force constants by finite differences, in our DFT code, 4 runs (168 to 169 atoms): 191 to 487 s each on 8 vCPUs (AMD EPYC, Intel Xeon).", "the molecule O₂ in each method, in our DFT code (2 atoms): 43 s on one H200.", "single points in r²SCAN, HSE06, DD-PBE0, HISS, with the search for lower states, in our DFT code (168 atoms): 124 s on one H100.", "single points in HSE06, with the search for lower states, in our DFT code (168 atoms): 37 s on one H100."]}